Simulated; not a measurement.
{"formula": "ScNbO4", "space_group": "C2/c", "property": "elastic stiffness", "method": {"name": "r²SCAN, from the stresses under strains of about 1% with the atoms relaxed, at 0 K", "program": "dft", "known_error": "In our tests of r²SCAN on semiconductors and insulators without moments, the bulk modulus was typically 6% from the measured one (167 crystals), and the shear modulus 4%, mostly too high (57)."}, "notes": ["The constants are the independent ones, in Voigt's notation, with x along a and y in the plane of a and b.", "The first three moduli are a polycrystal's, as Hill's means of Reuss's and Voigt's bounds, and they give the sound speeds and the Debye temperature. The hydrostatic bulk modulus is a single crystal's, in the limit of zero pressure. The minimum conductivity is Cahill's estimate of what vibrations alone would carry in the same solid fully disordered, at high temperature, and isn't the crystal's.", "An elastically stable crystal can still have unstable vibrations.", "The remaining notes are on the crystal's structure and ground state.", "In a wide-gap oxide of Ti, V, Nb, Ta, Mo or W, the gap in r²SCAN is typically 0 to 15% below the measured edge of absorption, by our tests."], "caution": "Some of these results are doubtful; see the notes after them.", "structure": {"cell": {"a": 6.861, "b": 10.555, "c": 4.954, "beta": 132.81}, "sites": [["Sc", "4e", 0, 0.1283, 0.25], ["Nb", "4e", 0, 0.6125, 0.25], ["O", "8f", 0.1824, 0.2865, 0.6753], ["O", "8f", 0.2463, 0.0332, 0.7766]], "relaxed_in": "r²SCAN", "starting_structure": "a calculated one from the Open Quantum Materials Database"}, "values": {"bulk_modulus_GPa": 166, "shear_modulus_GPa": 54.6, "young_modulus_GPa": 148, "poisson_ratio": 0.35, "elastically_stable": true, "elastic_constants_GPa": {"C11": 294, "C12": 105, "C13": 211, "C22": 237, "C23": 64.6, "C33": 280, "C44": 24.9, "C55": 115, "C66": 42.7, "C15": 10.3, "C25": -13.1, "C35": -23.0, "C46": -3.2}, "density_g_per_cm3": 5.09, "hydrostatic_bulk_modulus_GPa": 157, "bulk_modulus_bounds_GPa": [157, 175], "shear_modulus_bounds_GPa": [43.8, 65.3], "universal_anisotropy_index": 2.6, "bulk_over_shear_modulus": 3.04, "young_moduli_along_x_y_z_GPa": [113, 195, 119], "linear_compressibilities_along_x_y_z_per_TPa": [0.2, 3.45, 2.7], "longitudinal_sound_speed_km_per_s": 6.85, "transverse_sound_speed_km_per_s": 3.27, "mean_sound_speed_km_per_s": 3.68, "debye_temperature_K": 493, "minimum_lattice_thermal_conductivity_W_per_m_K": 1.5}, "ground_state": {"method": "r²SCAN", "program": "dft", "energy_above_hull_meV_per_atom": 29, "magnetic_order": "none"}, "notes_on_the_results": {"notes": ["The crystal is so anisotropic that its polycrystal's shear modulus, and what follows from that, is only a rough guide.", "The remaining notes are on the crystal's structure and ground state.", "The crystal lies 29 meV per atom above another structure of this formula, one from the Materials Project in space group P2/c."]}, "run_times": {"this_property": ["r²SCAN relaxation in a fixed cell for the elastic constants, 9 runs (12 atoms, 144 k-points): from 7 s (2 steps) to 15 s (5 steps) on 16 vCPUs (AMD EPYC), summing to 1.8 min."]}}